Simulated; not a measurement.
{"title": "Selective deposition: MoCl₅ [molybdenum pentachloride] on a layer of the inhibitor EtOH [ethanol] on bare Pt(111)", "layer": {"each_molecule_binds_by": "EtOH → C₂H₅O* + ½ H₂", "molecules_in_the_full_cell": 7, "molecules_per_nm2": 4.2, "note": "The layer is taken as given here, whether or not it would form and last at a process's temperature."}, "notation": "A star marks what is bound to the surface, and an inhibitor's group is written as its formula in square brackets.", "series": [{"series": "Selective deposition: MoCl₅ [molybdenum pentachloride] on a layer of EtOH [ethanol] on each surface", "what_changes": "the surface"}, {"series": "Selective deposition: each precursor on a layer of EtOH [ethanol] on bare Pt(111)", "what_changes": "the precursor"}, {"series": "Selective deposition: MoCl₅ [molybdenum pentachloride] on a layer of each inhibitor on bare Pt(111)", "what_changes": "the inhibitor"}], "method": {"slab": "The slab was cut from the bulk crystal, with 4 atomic layers. The lowest 2 are held at the bulk's places. Its pattern was then repeated in a wider cell. Learned potentials proposed the layer's packing. For this record DFT relaxed all but the 50 held atoms of the slab's 156 (Pt₁₀₀C₁₄H₃₅O₇), in a periodic cell of 13.88 by 13.88 Å at 120° (1.67 nm²) that is 27.5 Å high. Those atoms and that height are the full layer's.", "dft": "Plane-wave PAW DFT, with a cutoff of 570 eV (around which the plane waves fade out), a 2×2 mesh of k-points shifted from Γ by 0.5 and 0.5 of a step, Gaussian smearing of 0.2 eV and a dipole correction. Each gas is one molecule in a box, at the same cutoff. Structures were converged on r²SCAN+rVV10's own forces, to 0.05 eV/Å, or at worst 0.1, unless a doubt says otherwise, by our optimiser, in which a learned potential only chooses the next point. Each energy is then a single point with a search for lower electronic states, magnetic ones included. The values in optB88-vdW and rev-vdW-DF2 are such single points on r²SCAN+rVV10's structures, and not those methods' own minima or saddles.", "search": "The structures were proposed by the potential PET-MAD (PET-MAD-S 1.6, learned from r²SCAN without spin), with D3(BJ) added. For binding, the whole precursor was dropped on the layer from up to 32 starts, and the lowest were briefly annealed with the layer. A reaction's own start counts as bound too, unless the potential's way in to it has a hump that would hinder it. A lower start behind such a hump is noted, or listed as a reaction if it binds by over 1.8 eV. Each search's energies count from the lowest, in DFT, of a few forms of the layer alone, among them any lower one that it had itself made. These reactions were searched, unless a note says otherwise: the sort that is fastest on the clean face and up to two others, at the roomiest places that the layer leaves, and the likeliest of a few sorts of attack on the inhibitor. For each, the precursor was lowered into the layer from up to 32 starts, held with its bonds half made, and annealed. The lowest structures were climbed to saddles, or scanned along those bonds. Where the top was low, the precursor was also drawn back out by stages, to look for a higher point on its way in. DFT then converged the best path's top and its products, but didn't follow the path between them. A saddle has a negative curvature in DFT along the reacting bonds, and may have soft unstable motions besides. Where none was reached, the top is a structure that springs held, without the springs' energy, which can lie above or below the true saddle. Where the way in has a top too, the values are for the one whose free energy at 500 K is estimated to be higher, and each rate takes whichever is higher by its own method and temperature. A second learned potential also annealed some of the best structures, and its structure is used where DFT found that clearly lower. A lower pose or path, or another reaction altogether, may exist.", "states": "All of these are r²SCAN+rVV10's, unless a key names another method. An atom's number is its place in the cell, and a bonded neighbour is any atom within about 1.3 times the sum of the covalent radii, which at a saddle can be a mere contact. Energies count from the surface before the step, with any arriving gas far away. Atoms' moments are Hirshfeld's. The dipole is the whole cell's, and is positive where its positive end is on top. The room above a site is the mean distance to the inhibitors' nearest heavy atom from points 1.5, 3 and 4.5 Å above it, each counted up to 6 Å. Positions are those of the precursor and the atoms that hold it, with the vacuum along +z.", "rates": "Rates are by transition-state theory, from each named method's energies on r²SCAN+rVV10's structures, with a value for each temperature. The spread is the range of the methods' logarithms. rev-vdW-DF2 and optB88-vdW are close kin, so their agreement shows little. Gases are ideal, with their translation, rigid rotation, symmetry number and spin. Vibrations from the clean face are r²SCAN+rVV10's harmonic ones for the same sort of state without the inhibitor, so they leave out any entropy that crowding takes. Estimated vibrations come from a rule of ours, which turns a gas's rigid motions into soft vibrations and is fitted to calculated ones, so their prefactors are only typical ones. On 919 calculated states, most of them outside that fit, it misses the free energy's thermal part by 12% on average (about 13-fold in a rate at 280 °C), and by far more with bulky ligands, so it's shifted to match a like calculated state where there is one. Every site is taken to cover 0.2 nm², to match the calculated one, to ignore its neighbours and to trap each molecule that strikes it while it's empty. Desorption follows from that by detailed balance. “At once” marks a constant over kT/h, about 10¹³ s⁻¹, where this theory fails and no spread is given. A reaction's rate is how fast an unreacted site is converted for good, if that were its only reaction. A product can fall back until its by-product leaves, or until a further step uses it up, which is assumed to take a second. Only the time that a site spends unreacted is counted, so a rate can exceed that step's. The rate includes the wait for a molecule, so it can't exceed the collisions, and methods that all reach that limit may still differ on the barrier. Tunnelling, other conformers and a weakly bound molecule's free gliding are left out, so the spread isn't the whole error. These are single steps on an ideal face, and not rates of growth."}, "known_errors": ["This method's transition states missed our check against measurements: r²SCAN+rVV10 put 18 of 19, mostly of small molecules on silicon and metals, lower against the gas than experiments do, and was off by 0.38 eV on average (76% of their mean size, or 3.7 decades in a rate at 250 °C), and rev-vdW-DF2 by 0.30 eV (59%). A second check judged r²SCAN+rVV10's mean errors by pass marks that we fixed beforehand. Its measurements are mostly of small molecules, and its desorptions mostly of weakly bound ones, near 200 K. The 55 free-energy barriers to desorption from metals were 22% off, mostly too high, which passes, but is no better than guessing one value for all (rev-vdW-DF2 was 30% off, mostly too low, and misses). Without Au and Ag r²SCAN+rVV10's error is 32%, which would miss. The 31 on bare oxides and graphite were 18% off, which passes (rev-vdW-DF2 was 29% off, and misses). The 20 prefactors of desorption were 1.5 decades off, mostly too high, which only just passes, but is no better than guessing one value for all. The 16 free-energy barriers to a first reaction on metals were 26% off, mostly too low, which misses (rev-vdW-DF2 was 26% off, mostly too low, and misses). The 14 free-energy barriers to a layer's decomposition on metals were 51% off, mostly too high, which misses, and is no better than guessing one value for all (rev-vdW-DF2 was 50% off, and misses). The worst was four times too high, in a perfect layer that left its fragments no free site, and 3 more layers gave no value. The 10 chances that a precursor reacts at a collision were 4.2 decades off, too high in 8, which misses, and is no better than guessing one value for all (rev-vdW-DF2 was 4.0 decades off, too high in 8, and misses). About half of those references are our estimates from the dose that saturates a face, whereas the calculation is for its best site. The 12 chances that H₂ or CH₄ reacts at a collision with a metal were 1.6 decades off, too high in 12, which passes (rev-vdW-DF2 was 1.0 decades off, too high in 10, and passes). The 43 full layers' densities were 27% off, which misses. On metals the outcome was right for 42 of 43 molecules that react on heating, and 18 of 27 that leave whole, which misses. Another 5 of its slowest cases hadn't ended. No rate was checked for a precursor of Mo, Ru or Hf, on a native oxide, or for any precursor on a layer.", "The layer is one packing in a small periodic cell, on an ideal slab, and a missing molecule repeats in every cell. A real layer has a range of gaps, and boundaries and dirt, and can spread aside to make room. A co-reactant can also change it, as by hydrolysing a silane's remaining ligands. So these numbers don't say whether a real film grows. No barrier in a layer has been checked against a measurement.", "Forty cases on layers were searched again, from another seed and with twice the effort. In r²SCAN+rVV10, 76 bound states moved by 0.06 eV on average (5% of the binding), and three were lower by 0.2 to 0.9 eV. 126 reactions' tops moved by 0.15 eV (13% of their mean distance from the gas's level): 12 were lower by 0.2 to 1.3 eV, and 14 higher by 0.2 to 1.0. So the fastest rate at 250 °C moved over a hundredfold on 17 of 75 faces. Both searches share their potentials and their rules for sites, and can miss the same path.", "Outside the rates, energies are electronic ones, extrapolated to no smearing, with no zero-point, thermal or entropy terms and no spin–orbit coupling. They hold for this slab and coverage, and the slab's size wasn't varied for this case.", "These are calculated steps on ideal slabs, and no forecast of whether or where a film grows, even where the methods agree. A rule that we built on such steps called 22 of 50 published cases of selective deposition rightly (44%), where always saying “no selectivity” gets 25."], "on_the_full_layer": {"the_layer_alone": {"room_above_the_roomiest_site_Å": 2.8, "work_function_eV": 4.54, "dipole_e_Å": 1.17}, "binding": {"value": {"quantity": "adsorption energy of the whole precursor, which is negative where it binds", "eV": {"r²SCAN+rVV10": -1.5, "optB88-vdW": -0.92, "rev-vdW-DF2": -0.79}, "agreement": "The slab's 3 methods with dispersion agree on the sign, and span 0.71 eV, or 47% of r²SCAN+rVV10's value."}, "held_by": "bonding of its Mo to an inhibitor's O, bonding of its Cl to the face's Pt and hydrogen bonding of its Cl to an inhibitor's H", "shortest_distances_Å": {"its Cl to the face's Pt": 2.42, "its Mo to an inhibitor's O": 2.16}, "height_of_its_Mo_above_the_undisturbed_layer's_highest_heavy_atom_Å": 1.0, "bader_charge_of_the_bound_molecule_e": -0.76, "notes_on_the_results": {"doubts": ["The search met a form of the layer that lies 0.23 eV below the one that it was given, and its energies count from that."]}}, "reactions": [{"sort": "scission of its Mo–Cl bond", "equation": "MoCl₅ → MoCl₄* + Cl*"}, {"sort": "an attack at the inhibitor's own O–H", "equation": "[C₂H₄O]H* + MoCl₅ → [C₂H₄O]MoCl₄* + HCl", "outcome": "DFT converged a saddle, which in the learned potential leads from the whole precursor to the products. On the way in between the inhibitors, the potential found no hump that lay above both its own top of the reaction and a level 1.1 eV under the gas.", "values": [{"quantity": "energy of the saddle, from the layer and the gas apart", "eV": {"r²SCAN+rVV10": -0.34, "optB88-vdW": 0.05, "rev-vdW-DF2": 0.21}, "agreement": "The slab's 3 methods with dispersion disagree on the sign, and span 0.55 eV, or 162% of r²SCAN+rVV10's value."}, {"quantity": "barrier, from the bound precursor to the saddle", "eV": {"r²SCAN+rVV10": 1.16, "optB88-vdW": 0.97, "rev-vdW-DF2": 1.0}, "agreement": "The slab's 3 methods with dispersion span 0.19 eV, or 16% of r²SCAN+rVV10's value."}, {"quantity": "reaction energy with its last product in the gas, from the layer and the gas apart", "eV": {"r²SCAN+rVV10": -0.51, "optB88-vdW": -0.14, "rev-vdW-DF2": -0.01}, "agreement": "The slab's 3 methods with dispersion agree on the sign, and span 0.50 eV, or 98% of r²SCAN+rVV10's value."}], "states": [{"state": "the reaction's top", "energy_eV": -0.34, "lengths_Å": {"H124–Cl158": 1.41, "Mo157–O119": 1.97, "O119–H124": 1.45, "Mo157–Cl158": 2.65}, "height_of_its_Mo_above_the_undisturbed_layer's_highest_heavy_atom_Å": 1.5, "bonded_neighbours_Å": {"O119": "C118 1.40, Mo157 1.97", "H124": "Cl158 1.41", "Mo157": "O119 1.97, Cl160 2.27, Cl161 2.30, Cl162 2.33, Cl159 2.60, Cl158 2.65", "Cl158": "H124 1.41, Mo157 2.65"}, "bader_charges_e": {"O119": -1.11, "H124": 0.48, "Mo157": 1.96, "Cl158": -0.47}, "moments_muB": {"cell": 1.94, "O119": 0.01, "H124": 0.01, "Mo157": 1.59, "Cl158": 0.03}, "work_function_eV": 5.41, "dipole_e_Å": 0.38}, {"state": "the surface without what leaves", "energy_eV": -0.51, "lengths_Å": {"Mo157–O119": 1.87}, "height_of_its_Mo_above_the_undisturbed_layer's_highest_heavy_atom_Å": 1.2, "bonded_neighbours_Å": {"O119": "C118 1.41, Mo157 1.87", "Mo157": "O119 1.87, Cl162 2.27, Cl160 2.30, Cl161 2.32, Cl159 2.53"}, "bader_charges_e": {"O119": -1.03, "Mo157": 1.98}, "moments_muB": {"cell": 1.95, "O119": 0.02, "Mo157": 1.48}, "work_function_eV": 5.3, "dipole_e_Å": 0.48}], "positions_Å": {"the reaction's top": "Pt80 4.17 4.02 12.89; C118 5.55 1.26 15.10; O119 5.57 2.43 15.88; H124 6.26 3.68 16.09; Mo157 4.29 2.86 17.31; Cl158 6.05 4.80 16.94; Cl159 3.16 3.63 15.11; Cl160 5.47 2.15 19.12; Cl161 2.74 4.28 18.24; Cl162 2.98 0.94 17.26"}, "notes_on_the_results": {"doubts": ["In the learned potential its products didn't keep the equation's bonds while they lay together on the surface, so only their energy apart is given.", "The search met a form of the layer that lies 0.23 eV below the one that it was given, and its energies count from that."]}}], "rates": {"celsius": [250, 400, 550], "gas_pressure_Pa": 10, "log10_collisions_with_a_site_per_second": [4.1, 4.1, 4.0], "the_whole_molecule": {"vibrations": "estimated", "entropy_of_adsorption_J_per_mol_K_at_400_C_and_1_bar": -197, "desorption": {"log10_prefactor_per_second_at_400_C": 18.2, "arrhenius_activation_energy_eV_at_400_C": {"r²SCAN+rVV10": 1.42, "rev-vdW-DF2": 0.7, "optB88-vdW": 0.84}, "log10_rate_constant_per_second": {"r²SCAN+rVV10": [4.5, 7.6, 9.5], "rev-vdW-DF2": [11.3, 12.9, "at once"], "optB88-vdW": [10.1, 11.9, 13.0], "spread": [6.8, 5.3, null]}}, "log10_share_of_sites_taken_if_it_did_not_react": {"r²SCAN+rVV10": [-0.5, -3.5, -5.4], "rev-vdW-DF2": [-7.2, -8.8, -9.8], "optB88-vdW": [-5.9, -7.8, -9.0], "spread": [6.7, 5.3, 4.4]}}, "reactions": [{"equation": "MoCl₅ → MoCl₄* + Cl*"}, {"equation": "[C₂H₄O]H* + MoCl₅ → [C₂H₄O]MoCl₄* + HCl, where the inhibitor's group is in square brackets", "vibrations": "estimated", "over_its_transition_state_from_the_bound_molecule": {"log10_prefactor_per_second_at_400_C": 13.2, "arrhenius_activation_energy_eV_at_400_C": {"r²SCAN+rVV10": 1.16, "rev-vdW-DF2": 1.0, "optB88-vdW": 0.97}, "log10_rate_constant_per_second": {"r²SCAN+rVV10": [2.0, 4.5, 6.1], "rev-vdW-DF2": [3.6, 5.7, 7.1], "optB88-vdW": [3.9, 5.9, 7.3], "spread": [1.9, 1.4, 1.2]}}, "log10_chance_that_a_colliding_molecule_reacts_before_it_leaves": {"r²SCAN+rVV10": [-2.4, -3.0, -3.4], "rev-vdW-DF2": [-7.8, -7.2, -6.8], "optB88-vdW": [-6.2, -5.9, -5.7], "spread": [5.4, 4.2, 3.4]}, "log10_rate_per_site_per_second_if_it_were_the_only_reaction": {"r²SCAN+rVV10": [1.5, 1.1, 0.7], "rev-vdW-DF2": [-3.6, -3.1, -2.7], "optB88-vdW": [-2.0, -1.9, -1.7], "spread": [5.1, 4.2, 3.4]}}]}}, "on_the_layer_with_one_molecule_missing": {"the_layer_alone": {"room_above_the_roomiest_site_Å": 3.5, "work_function_eV": 4.53, "dipole_e_Å": 1.19}, "binding": {"value": {"quantity": "adsorption energy of the whole precursor, which is negative where it binds", "eV": {"r²SCAN+rVV10": -1.86, "optB88-vdW": -1.46, "rev-vdW-DF2": -1.23}, "agreement": "The slab's 3 methods with dispersion agree on the sign, and span 0.63 eV, or 34% of r²SCAN+rVV10's value."}, "held_by": "bonding of its Cl to the face's Pt, bonding of its Mo to an inhibitor's O and hydrogen bonding of its Cl to an inhibitor's H", "shortest_distances_Å": {"its Cl to the face's Pt": 2.38, "its Mo to an inhibitor's O": 2.24}, "height_of_its_Mo_above_the_undisturbed_layer's_highest_heavy_atom_Å": 1.0, "bader_charge_of_the_bound_molecule_e": -0.66}, "reactions": [{"sort": "scission of its Mo–Cl bond", "equation": "MoCl₅ → MoCl₄* + Cl*"}], "not_searched": ["No further reaction was searched, since in the learned potential the precursor reacts freely with the face itself."], "rates": {"celsius": [250, 400, 550], "gas_pressure_Pa": 10, "log10_collisions_with_a_site_per_second": [4.1, 4.1, 4.0], "the_whole_molecule": {"vibrations": "estimated", "entropy_of_adsorption_J_per_mol_K_at_400_C_and_1_bar": -197, "desorption": {"log10_prefactor_per_second_at_400_C": 18.2, "arrhenius_activation_energy_eV_at_400_C": {"r²SCAN+rVV10": 1.78, "rev-vdW-DF2": 1.15, "optB88-vdW": 1.38}, "log10_rate_constant_per_second": {"r²SCAN+rVV10": [1.0, 4.8, 7.3], "rev-vdW-DF2": [7.1, 9.6, 11.1], "optB88-vdW": [4.9, 7.8, 9.7], "spread": [6.1, 4.8, 3.8]}}, "log10_share_of_sites_taken_if_it_did_not_react": {"r²SCAN+rVV10": [0.0, -0.8, -3.2], "rev-vdW-DF2": [-3.0, -5.5, -7.1], "optB88-vdW": [-0.8, -3.7, -5.7], "spread": [3.0, 4.7, 3.9]}}, "reactions": [{"equation": "MoCl₅ → MoCl₄* + Cl*"}]}}, "run_times": ["annealing of the layer with the learned potential PET-MAD and D3(BJ), 2 runs (148 to 156 atoms): 378 to 1,017 s each on 16 vCPUs (AMD EPYC, Intel Xeon).", "search for the precursor's poses on the layer with the learned potential PET-MAD and D3(BJ), 2 runs (154 to 162 atoms): 717 to 979 s each on 16 vCPUs (AMD EPYC).", "search for the precursor's reaction in the layer with the learned potential PET-MAD and D3(BJ), 3 runs (154 to 162 atoms): 2,306 to 3,697 s each on 16 vCPUs (AMD EPYC, Intel Xeon).", "r²SCAN+rVV10 relaxation of a molecule in the DFT code, with the learned potential PET-MAD choosing the steps, 2 runs (2 to 6 atoms): 24 to 93 s each on 8 vCPUs (AMD EPYC).", "r²SCAN+rVV10 single point of a molecule in the DFT code, with a search for lower electronic states, 2 runs (2 to 6 atoms): 28 to 97 s each on 8 vCPUs (AMD EPYC).", "r²SCAN+rVV10 relaxation, with the learned potential PET-MAD choosing the steps, 9 runs (154 to 162 atoms): 794 to 3,169 s each on 32 vCPUs (AMD EPYC, Intel Xeon).", "anneals by molecular dynamics, and relaxations with a learned potential, and not DFT, 7 runs (154 to 162 atoms): 136 to 287 s each on one shared H100.", "r²SCAN+rVV10 single point, with a search for lower electronic states, 8 runs (154 to 162 atoms): 793 to 2,094 s each on 32 vCPUs (AMD EPYC, Intel Xeon).", "r²SCAN+rVV10 relaxation, with the learned potential PET-MAD choosing the steps, 6 runs (148 to 156 atoms): 115 to 1,075 s each on 16 vCPUs (AMD EPYC, Intel Xeon).", "r²SCAN+rVV10 single point, with a search for lower electronic states, 2 runs (148 to 156 atoms): 2,356 to 3,116 s each on 16 vCPUs (Intel Xeon).", "r²SCAN+rVV10 search for a saddle in the DFT code, with the learned potential PET-MAD choosing the steps, 4 runs (154 to 162 atoms): 2,372 to 12,204 s each on 32 vCPUs (AMD EPYC, Intel Xeon).", "rev-vdW-DF2 single point, with a search for lower electronic states, 2 runs (148 to 156 atoms): 2,114 to 3,772 s each on 16 vCPUs (AMD EPYC, Intel Xeon).", "optB88-vdW single point, with a search for lower electronic states, 2 runs (148 to 156 atoms): 943 to 2,745 s each on 16 vCPUs (AMD EPYC, Intel Xeon).", "rev-vdW-DF2 single point of a molecule in the DFT code, with a search for lower electronic states, 2 runs (2 to 6 atoms): 21 to 44 s each on 8 vCPUs (AMD EPYC, Intel Xeon).", "optB88-vdW single point of a molecule in the DFT code, with a search for lower electronic states, 2 runs (2 to 6 atoms): 24 to 38 s each on 8 vCPUs (AMD EPYC).", "rev-vdW-DF2 single point, with a search for lower electronic states, 8 runs (154 to 162 atoms): 436 to 1,079 s each on 32 vCPUs (AMD EPYC, Intel Xeon).", "optB88-vdW single point, with a search for lower electronic states, 8 runs (154 to 162 atoms): 484 to 2,011 s each on 32 vCPUs (AMD EPYC, Intel Xeon)."]}